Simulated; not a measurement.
{"formula": "KMgF3", "space_group": "Pm-3m", "property": "point defect", "of": {"defect": "Ba on K's site"}, "method": {"name": "HSE06 supercell at one k-point, with the atoms held where r²SCAN left them after a search in PBEsol, and corrected for its size", "program": "VASP 6.6.1, with our DFT code for the band gap and the permittivities, and pydefect 0.10.1 for the correction"}, "notes": ["Charges from +1 to −1 were calculated, in a supercell of 60 atoms whose images lie 9.8 Å apart. There, at one mean-value k-point, away from Γ, VASP relaxed ten defect structures with PBEsol, and then, with r²SCAN, the best at each charge that the defect held. A relaxation stops, often at its first step in the second functional, once it is predicted to gain under 4 meV more in the first or 8 meV in the second, and that gain is counted. One that runs out of steps may have up to 50 meV left. The size correction (after Kumagai and Oba) uses a static permittivity of 6.2.", "Only the nearest neighbours are listed, so longer bonds may be left out.", "The remaining notes are on the crystal's structure and ground state.", "The gap of a halide in r²SCAN is typically 25 to 35% too narrow, by our tests."], "caution": "Some of these results are doubtful; see the notes after them.", "values": {"host_band_gap_eV": 9.61, "stable_charges": [1, 0], "further_charges_may_be_stable": true, "transition_levels": [{"charges": "+1/0", "above_valence_band_eV": null, "below_conduction_band_eV": null}]}, "structure": {"cell": {"a": 3.981}, "sites": [["K", "1a", 0, 0, 0], ["Mg", "1b", 0.5, 0.5, 0.5], ["F", "3c", 0, 0.5, 0.5]], "relaxed_in": "r²SCAN", "starting_structure": "a measured one from the Crystallography Open Database"}, "ground_state": {"method": "r²SCAN", "program": "our DFT code", "energy_above_hull_meV_per_atom": 0, "magnetic_order": "none"}, "notes_on_the_results": {"notes": ["VASP then ran HSE06 on two of the defect's structures and on the perfect cell, with the atoms held. Those are the states that were stable in r²SCAN or might become so, and the hybrid hasn't tested any other charge. The valence-band top is the perfect cell's highest level, moved by r²SCAN's step from its k-point to the true top, and the gap of 9.6 eV is HSE06's by our DFT code.", "As the Fermi level rises through the gap, the defect's charge goes from +1 to 0. (+1/0) isn't settled: at a charge of 0, the study in r²SCAN, with self-interaction taken out, traps its electron, and the hybrid binds it less than that study does, and by under 0.6 eV if at all, on a structure from that study. It isn't known whether the defect can turn negative.", "Counting from the valence-band top, the study from r²SCAN's energies, in the same gap, has (+1/0) at 9.09 eV. That study's energy at a charge of 0 isn't plain r²SCAN's, whose self-interaction tends to spread a carrier. The trapped electron's energy is taken from its orbital, as calculated in the same structure without that carrier. Not all of that study's levels are settled.", "At a charge of +1, it has 12 F at 2.77 to 2.80 Å, where K had 12 F at 2.81 Å.", "With self-interaction taken out, the study in r²SCAN traps an electron 0.52 eV from the conduction-band bottom, at a charge of 0. Methods can differ by half an eV or more on such a carrier, even on one structure.", "At a charge of −1 the extra electrons spread widely from each of the search's usual starting structures that settled in PBEsol, whose conduction band lies too low. So three distorted starting structures were relaxed again at a k-point where that band lies 0.87 eV higher. The lowest structure that kept those electrons localised was relaxed in r²SCAN at the usual k-point, and kept them there too.", "These further numbers aren't settled. A state at a charge of 0 isn't counted, since a carrier is bound less than in r²SCAN with its self-interaction taken out. If it is counted, then by HSE06's own states, at +1 and 0, (+1/0) lies 0.36 eV inside the conduction band.", "No starting structure put a second electron into the first one's distortion, so a state with two may lie lower than any here, which would deepen its level or add one.", "HSE06 often makes so wide a gap too narrow, by a few tenths of an eV or, in the widest, by over 2 eV, so levels may lie further from one edge or both than is given, and one just inside the true gap may be missed."], "on_the_method": {"known_error": "Twenty donors' levels were 0.13 eV from measured ones on average, but the eight deeper than 0.1 eV were 0.3 off and the worst 1.2."}}, "run_times": {"this_property": ["Our DFT code, r²SCAN single point (5 atoms, 128 k-points): 5 s on 4 vCPUs (AMD EPYC).", "Our DFT code, HSE06 single point with band energies (5 atoms, 5×5×5 k-mesh, bands at 1 k-point): 14 s on 16 vCPUs (AMD EPYC).", "Our DFT code, r²SCAN single point with band energies (5 atoms, 250 k-points, bands at 4 k-points): 5 s on 4 vCPUs (AMD EPYC).", "Our DFT code, r²SCAN DFPT Γ-point phonons, permittivity and Born charges with their ground state (5 atoms, 128 k-points, further k-points of its own for the field's response): 13 s on 4 vCPUs (AMD EPYC).", "pydefect, finite-size charge corrections, 15 runs: 2 to 3 s each on 4 vCPUs (AMD EPYC), summing to 37 s.", "Its runs, timed or not, include those on the perfect crystal, and the semilocal search for the defect's structures."]}}